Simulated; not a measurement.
{"formula": "Th2S5", "space_group": "Pbcn", "property": "point defect", "of": {"defect": "interstitial H"}, "method": {"name": "r²SCAN supercell at one k-point, searched from several starting structures in PBEsol, corrected for its size, and set against HSE06's band edges", "program": "VASP 6.6.1, with our DFT code for the band edges and the permittivity, and pydefect 0.10.1 for the correction", "known_error": "Hydrogen's levels were 0.07 eV from measured ones on average in eight semiconductors; formation energies were 0.5 eV off for Schottky and Frenkel pairs, nearly all in halides, and a like calculation of neutral oxygen vacancies was 0.8 eV off."}, "notes": ["Charges from +1 to −1 were calculated, in a supercell of 56 atoms whose images lie 10.8 Å apart. There, at one mean-value k-point, away from Γ, VASP relaxed twelve defect structures with PBEsol, and then, with r²SCAN, the best at each charge that the defect held. A relaxation stops, often at its first step in the second functional, once it is predicted to gain under 4 meV more in the first or 8 meV in the second, and that gain is counted. One that runs out of steps may have up to 50 meV left. The size correction (after Kumagai and Oba) uses a static permittivity of 18 to 33 by axis.", "H₂ is taken as no richer than at 1000 K and 1 bar, and all else is at 0 K. Steam and hydrogen's other gaseous compounds are counted only as solids at 0 K, so in a crystal that hydrogen reduces easily the true formation energy is higher.", "Only its likeliest places were calculated, so a lower one may have been missed. Only the nearest neighbours are listed, so longer bonds may be left out. HSE06 often makes so wide a gap too narrow, by a few tenths of an eV or, in the widest, by over 2 eV, so levels may lie further from one edge or both than is given, and one just inside the true gap may be missed. The edges' error also passes into the formation energies of charged states, and of those with a shallow or localised carrier.", "The remaining notes are on the crystal's structure and ground state.", "The gap in r²SCAN is typically 20 to 30% too narrow, by our tests."], "caution": "Some of these results are doubtful; see the notes after them.", "structure": {"cell": {"a": 7.646, "b": 10.226, "c": 7.686}, "sites": [["Th", "8d", 0.2325, 0.1461, 0.0203], ["S", "4c", 0, 0.7517, 0.25], ["S", "8d", 0.0978, 0.3986, 0.1506], ["S", "8d", 0.1381, 0.1082, 0.389]], "relaxed_in": "r²SCAN", "starting_structure": "a calculated one from the Materials Project"}, "values": {"host_band_gap_eV": 2.74, "stable_charges": [1, -1], "transition_levels": [{"charges": "+1/-1", "above_valence_band_eV": 1.9, "below_conduction_band_eV": 0.84}], "formation_energy_with_fermi_level_at_valence_band_top_eV": {"+1": 0.22, "0": 2.6, "-1": 4.01}, "formation_energy_with_fermi_level_in_mid_gap_eV": 1.58, "growth_for_these_energies": {"favours_the_defect": "most", "chemical_potentials_from_elements_at_0_K_eV": {"H": -0.71}, "in_equilibrium_with": ["H₂ gas at 1000 K and 1 bar"]}, "capture_of_a_carrier": {"charge_before": -1, "captures": "hole", "zero_phonon_line_eV": 1.41, "relaxation_energy_eV": 1.13, "mean_phonon_energy_meV": 22, "huang_rhys_factor": 52.3, "classical_barrier_to_nonradiative_capture_eV": 0.02, "emission_peak_if_radiative_eV": null, "emission_width_at_300_K_eV": null}}, "ground_state": {"method": "r²SCAN", "program": "our DFT code", "energy_above_hull_meV_per_atom": 0, "magnetic_order": "none"}, "notes_on_the_results": {"notes": ["Aligned by the mean electrostatic potential, HSE06's valence-band top lies 0.29 eV below r²SCAN's, and its conduction-band bottom 0.33 eV above r²SCAN's, whose gap is 2.11 eV with the supercell's settings. These values leave out spin–orbit coupling, which widens the ground state's gap by 0.02 eV. Unless it is said below, a deep level stays put while those edges move, so its depth changes by that edge's shift.", "The level (+1/−1) takes more than one electron at once (negative U), and there the charge 0 lies 0.49 eV higher.", "At a charge of +1, it has 1 S at 1.37 Å. At a charge of −1, it has 2 Th at 2.23 to 2.32 Å and 5 S at 2.30 to 2.70 Å.", "At a charge of −1 the defect can capture a hole from the valence-band top, which frees 1.41 eV. The atoms then move, by 8.3 amu^½ Å in mass-weighted distance, and give 1.13 eV to phonons, so the emission peaks at 0.29 eV. Of that relaxation, 0.11 eV is the correction for the cell's size, mostly for the ions' polarisation beyond it. The motion and its forces are only those within the cell. By the forces that set off that motion, the phonons' mean energy is 22 meV, and so the Huang–Rhys factor is 52. That makes the band 0.37 eV wide at half its height in the cold, and 0.58 eV at 300 K. The two states' parabolas cross 0.02 eV up, which is the classical barrier to capture without light. Any error in HSE06's gap passes into these energies. This capture is at the level (0/−1), 1.41 eV above the valence-band top and 1.32 eV below the conduction-band bottom. That isn't among the levels above, since the state at a charge of 0 misses being stable by 0.49 eV where it comes nearest. In that state, with one unpaired electron and 50% of the atoms' spin on one Th and one S, it has 1 S at 1.52 Å. Stiff modes rule the phonons' mean energy, so the Huang–Rhys factor is a lower bound. By these energies so much of what the capture frees goes to phonons that it would hardly give light, so its peak and width are only for information. In our tests in GaN, this method's emission peaks were 0.15 to 0.9 eV too low.", "Much of the conduction-band bottom lies on Th, whose 5f levels r²SCAN misplaces, so the defect's levels are less sure than usual."]}, "run_times": {"this_property": ["Our DFT code, r²SCAN single point (28 atoms, 3×3×3 k-mesh): 25 s on 4 vCPUs (Intel Xeon).", "Our DFT code, HSE06 single point with band energies (28 atoms, 3×3×3 k-mesh, bands at 5 k-points): 3.5 min on 32 vCPUs (AMD EPYC).", "Our DFT code, r²SCAN single point with band energies (28 atoms, 32 k-points, bands at 4 k-points): 40 s on 4 vCPUs (Intel Xeon).", "Our DFT code, r²SCAN DFPT Γ-point phonons, permittivity and Born charges with their ground state (28 atoms, 36 k-points, 100-point k-mesh for the density and further k-points of its own for the field's response): 7.6 min on 16 vCPUs (Intel Xeon).", "pydefect, finite-size charge corrections, 18 runs: 2 to 3 s each on 4 vCPUs, summing to 39 s.", "Its runs, timed or not, include those on the perfect crystal, and any on an element, but not those behind its hull of competing phases."]}}